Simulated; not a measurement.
{"material": "amorphous SiO₂/largely crystalline HfO₂ with an oxide layer of 50% Dy and 50% Ti", "family": "dipole layers between amorphous silica and largely crystalline hafnia", "design": {"dopant": "Dy", "codopant": "Ti", "share": 50}, "added_cations_1e14_per_cm2": {"Dy": 3.63, "Ti": 3.63}, "method": "Learned potentials made this structure. NEP89 quenched the two films, and PET-MAD relaxed them, and then, with every mass set to 25 u, melted the middle of the stack at 5000 K, held it at 3200 K for 4.5 ps, cooled it to 1400 K in 9 ps and then to 100 K, and relaxed it. r²SCAN in our DFT code at 500 eV (PAW, Γ point, dipole correction) then relaxed it for up to 12 steps, towards 0.12 eV/Å. Atoms tagged 0 stayed where the potentials put them, and those tagged 2 moved as one body. The undoped stacks' and crystalline oxides' values were calculated beforehand in our DFT code, with the same PAW files. A threshold shift is the vacuum step of a blank, which is the same stack with a layer of HfO₂, less this stack's. The learned potential is poor for open 4f shells, so it melted Y in place of Dy, and only the DFT relaxation tells the two apart. There Dy is trivalent, with its 4f electrons held in the core, so their levels are left out of the gap.", "check_against_measurements": "This method missed its check: for six elements, differences between mean shifts were 0.32 V off, where 0.25 was allowed and predicting no change gives 0.44. That supports a large change's direction, and not its size. The other quantities are unchecked. Measured with Dy alone, in other stacks: about −0.25 V from a 1 nm cap, of which an unknown share reached the interface (Van Elshocht et al., Journal of Vacuum Science and Technology B 27, 209, 2009). Measured with Ti alone, in other stacks: about +0.25 V for 1 nm of its oxide (Maeng et al., Applied Physics Letters 96, 082905, 2010).", "limits": "There is no silicon channel, gate metal or fixed charge, and the layer was put at the interface by hand. The potentials have no explicit long-range electrostatics. PET-MAD's energies favour large dipoles more than r²SCAN's do, so it probably exaggerates differences between layers. The slab's free faces can set its gap. The melt's height is fixed by an assumed volume for each oxide, which the added thickness mostly repeats.", "note": "This is one small glass. Its step scatters from glass to glass by 0.6 to 1.2 V, depending on the layer, so only the mean of many is a prediction. A state's shares are as our DFT code divides it among the atoms, and another division would give other shares.", "caution": "Some of these results are doubtful; see the notes after them.", "zero_of_the_shifts": "The blank only adds HfO₂ to HfO₂, which should shift nothing, yet its vacuum step lies 0.26 ± 0.05 V from that of the stack with no layer, for an unknown cause. So the zero of these shifts is unsure by about that much, and those from the blank were mostly more negative than the measured ones. This layer's mean shift is negative from the blank and positive from the stack with no layer, so the calculation doesn't show which way it moves a threshold.", "threshold_shift_of_all_cells_V": {"mean": -0.219, "standard_error": 0.068, "cells": 127, "mean_from_the_stack_with_no_layer": 0.053}, "r2SCAN": {"vacuum_step_hafnia_less_silica_eV": -1.142, "slab_gap_eV": 3.157, "highest_filled_state_shares": {"Si": 0.0, "O": 0.95, "Hf": 0.05, "Dy": 0.0, "Ti": 0.0}, "lowest_empty_state_shares": {"Si": 0.0, "O": 0.2, "Hf": 0.02, "Dy": 0.01, "Ti": 0.76}, "threshold_shift_V": -0.254, "largest_force_left_eV_per_angstrom": 0.095, "dopants": {"Dy": {"effective_coordination_number": 5.15, "oxygen_bond_angstrom": 2.239, "share_of_its_oxygens_on_Si": 0.29, "share_of_its_oxygens_on_Hf": 0.57}, "Ti": {"effective_coordination_number": 4.03, "oxygen_bond_angstrom": 1.841, "share_of_its_oxygens_on_Si": 0.38, "share_of_its_oxygens_on_Hf": 0.44}}, "Si_O_Si_bridges": 43, "oxygens_on_one_Si": 10, "O_O_bonds": 0}, "structure_from_the_learned_potentials": {"cell_angstrom": [10.5, 10.5, 29.0], "elements": "Si O O Si O O O O O O O O O O Si O O O O Si O Si O Si O O O Si O O Si O Si Si O O O O O Si O O Si Si Si Si Si O O O O O O Si Si O O O Si Si Si Si O O O O O O Si Si O O O O Hf O O Hf Hf O O Hf O O O O O Hf Hf O O Hf Hf O O Hf O O O O O Hf O O O Hf Hf Hf O O Hf O O O Hf O O O O O O O O Hf O Hf Hf Hf Hf O O O O O O O O Hf Hf Hf Hf O O O O O O Dy O O O O O Dy Ti Ti O Ti O Dy O Ti O Dy O O", "tags": "1001111100110100100000001010110110011001000101000001100100111100111110012212212222211111122211212111212122211212122211221122112121112212122211111111111111111111111111", "positions_angstrom": [[5.172, 5.447, 10.054], [6.033, 1.217, 6.418], [3.886, 8.082, 8.734], [4.505, 3.592, 12.365], [8.428, 2.172, 11.749], [2.862, 8.3, 12.318], [9.873, 0.704, 9.963], [4.614, 4.077, 10.804], [4.447, 2.524, 8.144], [1.002, 2.716, 5.381], [3.188, 2.597, 12.514], [2.654, 9.87, 14.479], [8.086, 0.843, 8.103], [1.741, 7.789, 9.992], [3.244, 1.565, 8.674], [6.092, 9.52, 7.95], [4.297, 4.713, 13.527], [9.304, 9.105, 8.152], [6.905, 5.936, 6.146], [1.547, 9.244, 5.985], [5.449, 5.414, 8.397], [9.769, 4.477, 8.613], [0.288, 3.91, 7.513], [2.596, 6.413, 6.108], [9.626, 6.916, 11.515], [10.462, 9.365, 5.706], [7.883, 9.607, 10.265], [6.982, 0.121, 7.12], [5.962, 2.845, 12.669], [4.06, 6.517, 10.653], [2.14, 1.703, 5.996], [1.435, 5.025, 15.158], [6.788, 8.104, 13.951], [4.805, 9.402, 8.921], [7.857, 9.764, 6.052], [9.188, 3.214, 9.497], [9.972, 7.152, 15.659], [8.753, 5.523, 7.923], [1.642, 5.239, 5.51], [2.093, 1.791, 11.597], [5.622, 3.816, 6.245], [9.032, 7.354, 6.089], [8.516, 5.862, 6.359], [7.169, 1.744, 12.715], [4.952, 2.414, 6.594], [9.661, 2.166, 10.662], [9.152, 8.893, 6.517], [4.192, 6.049, 6.088], [2.104, 0.169, 5.444], [2.278, 7.878, 5.403], [9.487, 4.816, 5.498], [0.593, 2.434, 11.42], [7.728, 1.563, 14.228], [5.515, 5.344, 6.761], [2.284, 7.912, 8.485], [5.29, 9.426, 10.46], [2.138, 6.531, 7.663], [2.01, 1.713, 7.632], [8.82, 10.297, 9.143], [1.951, 9.449, 13.049], [2.674, 7.14, 11.197], [0.184, 5.722, 11.374], [3.814, 0.082, 8.512], [1.738, 9.137, 7.588], [0.119, 5.206, 9.821], [6.576, 0.325, 12.227], [6.617, 5.741, 10.642], [2.764, 1.846, 10.143], [6.665, 9.514, 11.3], [0.465, 4.179, 5.923], [3.65, 2.209, 5.646], [6.842, 8.211, 12.285], [7.264, 10.208, 23.553], [2.016, 3.197, 23.57], [7.481, 8.359, 19.539], [2.017, 10.201, 23.558], [4.46, 6.694, 23.619], [4.865, 10.163, 18.222], [5.889, 3.197, 22.079], [9.704, 3.2, 23.616], [7.264, 3.204, 23.546], [0.644, 10.202, 22.086], [9.706, 6.704, 23.61], [3.048, 5.697, 17.533], [3.705, 8.458, 17.616], [1.073, 1.674, 17.781], [6.098, 6.697, 19.976], [3.628, 5.246, 15.367], [7.532, 4.982, 19.486], [2.016, 6.704, 23.569], [4.46, 3.192, 23.614], [0.646, 3.203, 22.095], [2.199, 8.405, 19.496], [8.728, 3.101, 19.774], [10.029, 4.951, 21.801], [4.987, 3.069, 17.997], [2.052, 8.449, 21.606], [0.936, 10.28, 19.873], [6.13, 10.249, 19.964], [3.448, 3.446, 19.33], [7.301, 8.451, 21.601], [1.113, 6.6, 16.671], [10.027, 8.453, 21.795], [0.987, 6.727, 20.039], [2.056, 4.954, 21.613], [8.559, 8.452, 23.183], [3.308, 1.444, 23.192], [7.495, 1.408, 19.461], [3.475, 6.783, 19.718], [7.302, 4.959, 21.597], [2.162, 5.107, 19.436], [4.459, 10.194, 23.617], [8.552, 10.087, 19.169], [9.705, 10.202, 23.609], [8.555, 1.452, 23.18], [7.299, 1.452, 21.595], [0.699, 4.972, 17.935], [8.533, 6.749, 19.261], [10.028, 1.455, 21.796], [4.773, 1.445, 21.795], [3.412, 10.128, 19.634], [6.195, 8.414, 17.983], [4.778, 4.948, 21.804], [3.308, 8.444, 23.192], [6.16, 3.1, 19.856], [4.83, 6.768, 18.204], [8.556, 4.951, 23.184], [2.3, 1.517, 19.483], [5.89, 10.198, 22.084], [0.933, 3.217, 19.926], [6.185, 1.356, 17.914], [0.998, 8.29, 17.836], [2.052, 1.456, 21.607], [4.776, 8.445, 21.801], [8.579, 4.586, 17.745], [7.266, 6.703, 23.563], [9.118, 3.812, 15.207], [0.647, 6.702, 22.092], [5.895, 6.698, 22.089], [3.311, 4.945, 23.197], [10.083, 3.298, 18.306], [10.332, 10.047, 15.79], [3.664, 1.416, 17.958], [3.829, 3.383, 16.2], [0.453, 8.916, 13.318], [7.982, 9.015, 14.523], [10.092, 4.672, 12.56], [7.942, 5.904, 12.184], [4.378, 10.404, 16.171], [8.87, 1.751, 17.428], [5.19, 6.26, 16.116], [2.662, 7.24, 15.432], [5.306, 8.451, 14.457], [2.653, 1.495, 15.878], [9.806, 8.766, 14.751], [8.035, 2.401, 15.816], [1.735, 5.956, 11.795], [3.858, 8.776, 15.515], [1.068, 2.419, 14.527], [7.325, 5.432, 16.151], [6.593, 3.352, 16.111], [0.266, 3.937, 14.269], [7.227, 6.538, 14.174], [10.303, 10.269, 17.922], [1.954, 0.284, 12.13], [5.984, 4.99, 18.105]]}, "structure_after_r2SCAN": {"cell_angstrom": [10.5, 10.5, 29.0], "elements": "Si O O Si O O O O O O O O O O Si O O O O Si O Si O Si O O O Si O O Si O Si Si O O O O O Si O O Si Si Si Si Si O O O O O O Si Si O O O Si Si Si Si O O O O O O Si Si O O O O Hf O O Hf Hf O O Hf O O O O O Hf Hf O O Hf Hf O O Hf O O O O O Hf O O O Hf Hf Hf O O Hf O O O Hf O O O O O O O O Hf O Hf Hf Hf Hf O O O O O O O O Hf Hf Hf Hf O O O O O O Dy O O O O O Dy Ti Ti O Ti O Dy O Ti O Dy O O", "tags": "1001111100110100100000001010110110011001000101000001100100111100111110012212212222211111122211212111212122211212122211221122112121112212122211111111111111111111111111", "positions_angstrom": [[5.149, 5.443, 10.033], [6.033, 1.217, 6.418], [3.886, 8.082, 8.734], [4.507, 3.629, 12.285], [8.44, 2.163, 11.724], [2.863, 8.36, 12.275], [9.923, 0.745, 9.924], [4.564, 4.058, 10.712], [4.447, 2.524, 8.144], [1.002, 2.716, 5.381], [3.211, 2.606, 12.507], [2.595, 10.034, 14.355], [8.086, 0.843, 8.103], [1.737, 7.805, 9.987], [3.244, 1.565, 8.674], [6.092, 9.52, 7.95], [4.298, 4.822, 13.359], [9.304, 9.105, 8.152], [6.905, 5.936, 6.146], [1.547, 9.244, 5.985], [5.449, 5.414, 8.397], [9.769, 4.477, 8.613], [0.288, 3.91, 7.513], [2.596, 6.413, 6.108], [9.668, 7.034, 11.337], [10.462, 9.365, 5.706], [7.907, 9.689, 10.25], [6.982, 0.121, 7.12], [5.962, 2.903, 12.6], [4.057, 6.524, 10.65], [2.14, 1.703, 5.996], [1.433, 5.207, 14.975], [6.776, 8.23, 13.832], [4.805, 9.402, 8.921], [7.857, 9.764, 6.052], [9.165, 3.241, 9.499], [9.917, 7.33, 15.542], [8.753, 5.523, 7.923], [1.642, 5.239, 5.51], [2.088, 1.852, 11.564], [5.622, 3.816, 6.245], [9.032, 7.354, 6.089], [8.516, 5.862, 6.359], [7.157, 1.798, 12.667], [4.952, 2.414, 6.594], [9.671, 2.193, 10.645], [9.152, 8.893, 6.517], [4.192, 6.049, 6.088], [2.104, 0.169, 5.444], [2.278, 7.878, 5.403], [9.487, 4.816, 5.498], [0.594, 2.512, 11.398], [7.696, 1.652, 14.19], [5.515, 5.344, 6.761], [2.284, 7.912, 8.485], [5.284, 9.467, 10.451], [2.138, 6.531, 7.663], [2.01, 1.713, 7.632], [8.862, 10.327, 9.125], [1.919, 9.517, 12.948], [2.68, 7.169, 11.186], [0.192, 5.808, 11.277], [3.814, 0.082, 8.512], [1.738, 9.137, 7.588], [0.171, 5.212, 9.765], [6.546, 0.381, 12.2], [6.588, 5.71, 10.637], [2.764, 1.922, 10.12], [6.672, 9.597, 11.247], [0.465, 4.179, 5.923], [3.65, 2.209, 5.646], [6.888, 8.274, 12.177], [7.41, 10.446, 23.274], [2.162, 3.435, 23.291], [7.597, 8.584, 19.258], [2.162, 10.439, 23.279], [4.606, 6.932, 23.34], [5.011, 10.389, 17.928], [6.035, 3.435, 21.8], [9.85, 3.438, 23.337], [7.41, 3.442, 23.267], [0.79, 10.44, 21.807], [9.851, 6.942, 23.331], [3.106, 5.947, 17.297], [3.812, 8.681, 17.337], [1.22, 1.872, 17.511], [6.232, 6.941, 19.708], [3.647, 5.455, 15.169], [7.662, 5.213, 19.232], [2.162, 6.942, 23.29], [4.606, 3.43, 23.335], [0.792, 3.441, 21.816], [2.329, 8.633, 19.225], [8.876, 3.327, 19.567], [10.175, 5.189, 21.522], [5.134, 3.283, 17.711], [2.198, 8.687, 21.327], [1.084, 10.513, 19.61], [6.259, 10.492, 19.671], [3.574, 3.682, 19.049], [7.447, 8.689, 21.322], [1.123, 6.809, 16.453], [10.173, 8.691, 21.516], [1.111, 6.967, 19.748], [2.201, 5.192, 21.334], [8.705, 8.69, 22.904], [3.454, 1.682, 22.912], [7.643, 1.63, 19.186], [3.608, 7.017, 19.464], [7.448, 5.197, 21.318], [2.284, 5.328, 19.17], [4.605, 10.432, 23.338], [8.693, 10.294, 18.943], [9.851, 10.44, 23.33], [8.701, 1.69, 22.901], [7.445, 1.69, 21.316], [0.781, 5.179, 17.704], [8.644, 6.981, 18.922], [10.174, 1.693, 21.517], [4.918, 1.683, 21.516], [3.558, 10.348, 19.343], [6.302, 8.634, 17.7], [4.924, 5.186, 21.525], [3.454, 8.682, 22.913], [6.296, 3.303, 19.552], [4.941, 6.987, 17.944], [8.702, 5.189, 22.904], [2.453, 1.742, 19.215], [6.036, 10.436, 21.805], [1.075, 3.433, 19.661], [6.36, 1.556, 17.584], [1.128, 8.544, 17.558], [2.198, 1.694, 21.328], [4.922, 8.683, 21.522], [8.678, 4.743, 17.518], [7.412, 6.941, 23.283], [9.109, 3.927, 15.051], [0.792, 6.94, 21.813], [6.041, 6.936, 21.81], [3.457, 5.183, 22.918], [10.209, 3.497, 18.084], [10.264, 10.243, 15.562], [3.834, 1.647, 17.711], [3.86, 3.607, 15.989], [0.423, 8.976, 13.184], [7.91, 9.195, 14.422], [10.028, 4.792, 12.448], [7.982, 6.061, 12.077], [4.453, 10.629, 15.89], [8.985, 1.937, 17.28], [5.247, 6.41, 15.886], [2.673, 7.426, 15.216], [5.276, 8.578, 14.249], [2.752, 1.712, 15.658], [9.742, 8.923, 14.595], [8.021, 2.549, 15.724], [1.727, 5.996, 11.783], [3.858, 8.973, 15.33], [1.076, 2.58, 14.389], [7.413, 5.607, 15.965], [6.592, 3.572, 15.934], [0.264, 4.082, 14.133], [7.278, 6.691, 14.052], [10.424, 10.487, 17.686], [1.921, 0.324, 11.999], [6.1, 5.23, 17.879]]}, "notes_on_the_results": {"known_limit": "Where our DFT code holds a lanthanide's 4f shell in the core, it uses pslibrary's PAW files with an added f projector. That projector was set by agreement with VASP, so a repeat in VASP isn't wholly independent. "}, "run_times": ["melt and quench of 2 cells with the learned potential PET-MAD, 64 runs (166 atoms): 2,446 to 5,198 s each on 4 vCPUs (AMD EPYC, Intel Xeon).", "r²SCAN relaxation in our DFT code, 127 runs (166 atoms): 114 to 1,018 s each on 16 vCPUs (AMD EPYC, Intel Xeon).", "HSE06 single point in our DFT code, 4 runs (166 atoms): 541 to 1,932 s each on 16 vCPUs (AMD EPYC, Intel Xeon)."]}